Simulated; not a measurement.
{"formula": "Sr2LaIrO6", "space_group": "R-3", "property": "lattice thermal conductivity", "of": {"temperature_K": 600}, "method": {"name": "the phonons' Boltzmann equation with three-phonon, four-phonon and isotope scattering but none by electrons or spins, and wave-like tunnelling between branches, on forces from r²SCAN", "program": "The DFT code, phono3py 4.13 and FourPhonon 1.3, with our own scripts for the force constants", "known_error": "In our tests near 300 K, some in PBEsol, crystals that were too anharmonic for this method or had imaginary modes came out at 0.3 to 4 times the measured value."}, "notes": ["The crystal is taken as perfectly ordered, and any mixing of its elements on one kind of site, as in a solid solution, would usually lower the conductivity, and greatly if their masses differ widely.", "The supercells' electrons are smeared by 0.2 eV, which weakens any anomaly that comes from the Fermi surface.", "Wavevectors q are in the reciprocal axes of the conventional cell.", "The values leave out spin–orbit coupling.", "The remaining notes are on the crystal's structure and ground state.", "Without a U, r²SCAN can turn an insulating oxide or halide with moments into a metal.", "The magnetic orders were compared without spin–orbit coupling, which is strong on Ir, and can change which is lowest.", "r²SCAN can give a metal moments that are too large, or that the real one lacks, and can choose the wrong order."], "caution": "Some of these results are doubtful; see the notes after them.", "values": {"conductivity_W_per_m_K": null}, "structure": {"cell": {"a": 6.058, "c": 13.977}, "sites": [["Sr", "6c", 0, 0, 0.2637], ["La", "3a", 0, 0, 0], ["Ir", "3b", 0, 0, 0.5], ["O", "18f", 0.0402, 0.4351, 0.2467]], "relaxed_in": "r²SCAN", "starting_structure": "a calculated one, made by putting other elements into a structure from the Materials Project or the Crystallography Open Database and relaxing it with the learned potential PET-OMat"}, "ground_state": {"method": "r²SCAN", "program": "dft", "energy_above_hull_meV_per_atom": 40, "magnetic_order": "ferromagnetic"}, "notes_on_the_results": {"notes": ["The conductivity isn't settled, since at 600 K the calculated widths of its phonons are on average 11.2% of their frequencies, and we trust this perturbation theory only up to 8%. The fitted force constants give no imaginary phonon.", "The solution itself came to 1.20 W/(m K), as a mean over directions. That and the figures below may be far off, and count as no values. In our tests, crystals that were too anharmonic mostly came out at 0.4 to 0.9 times their measured conductivities, but CuI at 4 times. The force constants were fitted to the forces in 142 randomly displaced supercells, without the long-range forces of Born charges, which need a gap.", "By direction, the solution came to 1.26 W/(m K) in the plane of a and b, and 1.08 along c.", "The forces are those of the ferromagnetic state that was calculated, at 0 K. Heat that the spins carry is left out, and so is their scattering of phonons. That scattering would lower the lattice's part, above all where the spins are disordered. In r²SCAN the crystal has no gap, or one of under 0.1 eV. Heat that electrons carry, which is most of a good metal's, is left out, and so is their scattering of phonons. In our test, InAs, InSb and black phosphorus, whose calculated gaps are under 0.1 eV, came within 13% of their measured conductivities. Cu, TiC and θ-TaN came within 15% of the lattice's part in published calculations that have that scattering, but W was 4 times as high. Al was about 2 to 3.5 times as high as published even without it. TiN, HfN, TaC and NbC, which were checked for their high values, were 4 to 9 times as high as published lattice parts.", "The heat capacity is 2.67 MJ/(m³ K). In displacements as large as classical thermal motion's, the cubic forces are 22% of the harmonic ones. The strongest bonds set that figure, which says little of a loosely held atom. Over all the modes, most of which carry little heat, the phonons' widths are on average 11.2% of their frequencies. Four-phonon collisions make 24% of the scattering of those that carry the heat.", "Half of the heat is carried by phonons below 58 cm⁻¹, and nine tenths below 351, in a spectrum that reaches 728 and whose widest gap runs from 576 to 668. Half is carried by free paths of over 2.0 nm, in modes that hold 1.8% of the heat capacity. Half is carried by phonons that are faster than 2.3 km/s, and half by those that live longer than 0.86 ps. These medians follow whichever modes still carry the heat, so more scattering can raise them.", "By frequency, in steps of 50 cm⁻¹ from zero, the shares of the heat are 43, 24, 14, 4, 0, 1, 2, 3, 0 and 3%, with 4% above 500. By branch, counted from the lowest at each wavevector, the first 6 carry 17, 21, 26, 2, 2 and 2%, and the other 24 together 30%.", "These are the 8 modes with the largest shares of the heat on this mesh of 1,215 wavevectors, each with its number of equivalent wavevectors, its frequency, speed and lifetime, and their joint share: branch 3 at q = (1/9, 0, 0), ×6, 40 cm⁻¹, 5.5 km/s, 4.4 ps, 5.5%; branch 3 at q = (0, 0, 1/5), ×2, 24 cm⁻¹, 4.9 km/s, 23 ps, 5.0%; branch 2 at q = (1/9, 0, 0), ×6, 19 cm⁻¹, 3.0 km/s, 11 ps, 4.0%; branch 3 at q = (0, 1/9, 1/5), ×6, 47 cm⁻¹, 5.2 km/s, 3.2 ps, 2.8%; branch 2 at q = (1/9, 0, 1/5), ×6, 27 cm⁻¹, 3.0 km/s, 7.3 ps, 2.2%; branch 3 at q = (1/9, 0, 1/5), ×6, 40 cm⁻¹, 4.5 km/s, 2.9 ps, 1.9%; branch 1 at q = (1/9, 0, 1/5), ×6, 24 cm⁻¹, 2.8 km/s, 5.3 ps, 1.4%; branch 2 at q = (0, 1/9, 1/5), ×6, 21 cm⁻¹, 2.7 km/s, 5.6 ps, 1.3%. The modes nearest Γ also stand for the longer waves that the mesh misses, so their shares, and those of the lowest frequencies, depend on the mesh. The four-phonon rates are sampled at random, so the lifetime and share of a mode that is scattered mostly that way can be far off.", "It would be 20% higher without four-phonon scattering, the same with one isotope of each element, and the same by relaxation times, which treat every collision as resisting the flow. Tunnelling between modes gives 43% of it, or 0.52 W/(m K), which is left out of the shares of the heat above. Our own correction for the longest sound waves, which phono3py's mesh samples poorly, gives 6% of the conductivity. In grains of 100 nm, whose walls scatter every phonon, it is 1.13 W/(m K), or 94% as much. That includes 0.52 W/(m K) of tunnelling, which was calculated again with the walls' scattering added to the modes' widths. Of the heat in those grains, tunnelling aside, half is carried below 66 cm⁻¹ and nine tenths below 372, and the lowest three branches carry 60%. With tunnelling, the conductivity within such a grain is 1.21 W/(m K) along a, 1.21 along b and 0.99 along c. Tunnelling isn't calculated again for the mean values without four-phonon scattering and with one isotope of each element, but is held at 0.52 W/(m K).", "By the fitted force constants, the lowest optical mode at Γ is 101 cm⁻¹, with 57% of its kinetic energy on O and 43% on Sr; and the lowest mode of the waves that double the cell, at q = (1/2, 0, 1/2), is 32 cm⁻¹, moving the atoms mostly perpendicular to c, with 47% of its kinetic energy on Sr, 27% on O and 26% on La. Under 40 cm⁻¹ the fit can be off by tens of cm⁻¹, and can hide a weak instability. A mode can be low because its atoms are heavy, so these shares needn't show which atom is held most loosely.", "At 600 K its phonons are strongly damped. Heat then also shifts their frequencies, which is left out, and can change the value by a third or more.", "A separate calculation of its harmonic spectrum, by frozen waves, found no imaginary mode at its own wavevectors.", "The remaining notes are on the crystal's structure and ground state.", "Another structure of this formula, one built by analogy with a form of Sr₂CeIrO₆, in space group P2_1/c, lies 6 meV per atom below the crystal.", "The Ir ions lie on a symmetry axis and, by a rough count from the net moment, may have their d level partly filled. Uniform strains that split it led to no clearly lower state, but no run started from a Jahn–Teller distortion that alternates from ion to ion. So r²SCAN could have missed a gap that needs such a distortion, or an order of the orbitals or charges.", "Spin–orbit coupling takes the ground state's density of states at the Fermi level from 0.17 to 0.20 per eV per atom.", "By the formula's charges, its Ir has four 5d electrons, and in an octahedron spin–orbit coupling usually leaves such an ion with no moment (J = 0). So the real crystal may well have no moments on Ir, and no order of them. In our tests K₂OsBr₆ and Ba₂YIrO₆ kept their moments even with the coupling, though both are really non-magnetic (Warzanowski et al., doi:10.1103/PhysRevB.108.125120, 2023; and Hammerath et al., arXiv:1707.06027, 2017)."]}, "run_times": {"this_property": ["Drawing of randomly displaced supercells: 2 s on 4 vCPUs (AMD EPYC).", "r²SCAN single point, 146 runs (spin-polarised): from 17 s (30 atoms, 36 k-points) to 2.8 min (50 atoms, 72 k-points) on 16 vCPUs, summing to 1.8 h.", "phono3py and FourPhonon, phonon Boltzmann transport with three-phonon scattering and randomly sampled four-phonon processes, after a fit of force constants to given forces (10 atoms, 1,215 three-phonon q-points): 4.0 min on 16 vCPUs (Intel Xeon).", "Together these used 29 vCPU-hours."]}}